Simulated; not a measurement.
{"title": "The residual resistivity of Cu2Al3 (D513) with vacancies on sites of Cu, 6.0 for each 100 of all its sites, which is 15% of its Cu sites", "composition, at.%": {"Al": 63.8, "Cu": 36.2}, "the perfect crystal": "Cu2Al3 (D513), P-3m1 (164)", "series": ["The residual resistivity of Cu2Al3 (D513) with vacancies on sites of Cu", "The residual resistivity of Cu2Al3 (D513) with defects, about 6 for each 100 of all the crystal's sites", "The residual resistivity of aluminides with vacancies on sites of the other element, about 6 for each 100 of all the crystal's sites"], "method": "The Kubo–Greenwood formula, summed by our own script on the levels and velocities of plane-wave PAW DFT in VASP 6.6.1, in r²SCAN, PBEsol and LDA, all on structures that PBEsol relaxed at 400 eV on 2×2×2 k-points. Each method has one self-consistent run on each cell, on 8 other inequivalent k-points, at 400 eV, with a Gaussian smearing of 0.1 eV and the PBE PAW datasets Al and Cu. The runs have no spin, and no moments were tried. A periodic cell conducts perfectly by itself, so each one's conductivity, as a mean over directions, was summed with an added scattering rate η of 0.1 to 0.5 eV (a Lorentzian's half width), and fitted to 1/(ρ + aη) + cη. The result is the cells' mean ρ, and the extrapolation is our own. The atoms are at rest, so it leaves out phonons, as well as grain boundaries, surfaces, spin–orbit coupling and localisation beyond the cell.", "structures found by": "Three supercells of different shapes each had 120 Al and 80 Cu sites. In each, 12 random Cu atoms were taken out. Each cell was shaken and relaxed on the learned potential PET-MAD, and PBEsol then relaxed its atoms and its cell. The disorder is frozen in, and wasn't annealed. We didn't calculate whether the crystal would hold so much, or would hold it in this form, so a real film may instead have other defects, clusters or a second phase.", "our tests": "We compared about 680 of our results with about 3 defects for each 100 sites, in PBEsol, with the dilute limit by another method and program, which they needn't match exactly. In hosts with ample carriers, about 530 defects with no spin gave a median of 0.99 times that limit, with four fifths between 0.78 and 1.22 times, and all between 0.3 and 2.5. Another 70 weak scatterers, whose limit is under 5 µΩ·cm, gave 0.8 to 2.3 times, and 34 that were run with spin 0.2 to 1.9. In semimetals and other hosts with few carriers, 46 gave 0.1 to 3.3 times. That leaves out the cases that we call unresolved and ten whose guests lay in another place, and no larger amount was compared. The functionals share these errors, so their spread is no bound on them.", "lab check": "This method narrowly passed its lab check on crystals. r²SCAN (or PBEsol, for three with moments) was off by a factor of 1.32 on average, where our limit for passing is 1.35, against the measured residual resistivities of 21 crystals with 2 to 26% of vacancies or solutes. It gave 0.6 to 1.3 times the measured value, but 3.5 times for one nitride whose perfect crystal is unstable. It put in the right order all ten pairs that differ only in amount, and whose measured values differ by over 20%. None had interstitials or exchanged atoms, and none was of NiAl, TiN, Ru, Mo, Rh or Ir.", "results": {"r²SCAN": {"the residual resistivity, in µΩ·cm": 18.4, "the same from each cell alone, µΩ·cm": [17.5, 19.6, 18.0], "the same from η of 0.2 to 0.6 eV, µΩ·cm": 21.7, "the same for the perfect crystal, which should give zero, µΩ·cm": 0.6, "states at the Fermi level, per eV and atom": 0.23, "the perfect crystal's states there": 0.16}, "PBEsol": {"the residual resistivity, in µΩ·cm": 17.1, "the same from each cell alone, µΩ·cm": [15.9, 17.7, 17.6], "the same from η of 0.2 to 0.6 eV, µΩ·cm": 20.3, "the same for the perfect crystal, which should give zero, µΩ·cm": 0.8, "states at the Fermi level, per eV and atom": 0.25, "the perfect crystal's states there": 0.21}, "LDA": {"the residual resistivity, in µΩ·cm": 17.0, "the same from each cell alone, µΩ·cm": [15.9, 17.4, 17.7], "the same from η of 0.2 to 0.6 eV, µΩ·cm": 20.1, "the same for the perfect crystal, which should give zero, µΩ·cm": 0.8, "states at the Fermi level, per eV and atom": 0.26, "the perfect crystal's states there": 0.22}}, "the methods' range, as % of their mean": 8, "the resistivity over the number of defects for each 100 of all the sites, µΩ·cm": {"r²SCAN": 3.1, "PBEsol": 2.9, "LDA": 2.8}, "each element's rough share of the states at the Fermi level within the atoms' spheres, in r²SCAN, %": {"Al": 41, "Cu": 59}, "the relaxed cells, in PBEsol": {"density, g/cm³": 4.43, "the perfect crystal's density, g/cm³": 4.76, "swelling over the perfect crystal with as many sites, % by volume (unsure by 0.5 points or more)": -2.5, "the largest principal strain of any cell against the perfect crystal, at equal volumes, % (unsure by up to 2 points)": 0.5, "rms move of the atoms from their sites, Å": 0.12, "shortest and typical distance from an atom of the first element to the nearest of the second, Å": {"Cu–Cu": [2.6, 2.74], "Cu–Al": [2.41, 2.45], "Al–Al": [2.59, 2.75]}}, "the first cell": {"vectors, Å": [[-6.136, 10.595, 4.926], [12.183, 6.996, 0.034], [-2.089, 3.528, -14.824]], "atoms, Å": [["Al", -0.01, 0.01, -0.02], ["Al", -2.08, 5.92, -13.1], ["Al", -0.02, 4.72, -11.59], ["Al", -2.05, 3.54, -9.9], ["Al", -2.1, 5.74, -8.13], ["Al", -0.03, 4.94, -6.6], ["Al", -2.06, 3.73, -5.07], ["Al", -2.06, 5.89, -3.34], ["Al", -0.01, 4.72, -1.64], ["Al", -1.92, 3.6, 0.08], ["Al", -2.03, 5.85, 1.74], ["Al", -2.1, 8.24, -11.71], ["Al", 8.05, 14.02, -9.83], ["Al", -3.99, 9.44, -7.92], ["Al", -1.97, 7.92, -6.67], ["Al", -4.01, 7.12, -5.06], ["Al", -4.08, 9.42, -3.35], ["Al", -2.08, 8.22, -1.77], ["Al", 8.05, 14.07, 0.01], ["Al", -4.12, 9.42, 1.69], ["Al", -2.08, 8.22, 3.18], ["Al", -6.16, 10.6, -9.87], ["Al", -6.18, 13.0, -8.16], ["Al", -4.18, 11.87, -6.73], ["Al", -6.0, 10.54, -5.04], ["Al", -6.13, 13.01, -3.18], ["Al", -4.13, 11.79, -1.77], ["Al", -6.16, 10.63, 0.0], ["Al", 0.0, 2.39, -3.19], ["Al", -4.1, 11.78, 3.16], ["Al", 2.06, 3.68, -5.09], ["Al", 2.08, 5.8, -3.27], ["Al", 4.08, 4.68, -1.65], ["Al", 2.04, 3.64, 0.1], ["Al", -0.09, 9.33, -13.13], ["Al", 2.02, 8.27, -11.75], ["Al", -0.07, 7.05, -9.85], ["Al", -0.08, 9.4, -8.14], ["Al", 1.92, 8.26, -6.59], ["Al", 0.23, 7.09, -4.71], ["Al", -0.25, 9.69, -3.23], ["Al", 1.82, 8.18, -1.95], ["Al", -0.03, 6.91, 0.07], ["Al", -0.01, 9.35, 1.73], ["Al", -0.07, 11.72, -11.65], ["Al", -2.07, 10.55, -9.87], ["Al", -2.05, 12.97, -8.14], ["Al", -0.07, 11.72, -6.51], ["Al", -2.35, 10.4, -5.38], ["Al", -1.87, 12.47, -3.25], ["Al", 0.17, 11.81, -1.71], ["Al", -2.07, 10.56, -0.02], ["Al", -2.06, 12.94, 1.73], ["Al", -0.05, 11.73, 3.21], ["Al", -4.14, 14.12, -9.88], ["Al", 1.98, 5.91, -13.04], ["Al", -2.13, 15.27, -6.53], ["Al", -3.88, 14.25, -4.61], ["Al", 2.11, 5.92, -7.95], ["Al", -2.06, 15.07, -1.96], ["Al", 5.92, 3.79, 0.13], ["Al", 4.13, 9.43, -12.9], ["Al", 6.12, 8.13, -11.59], ["Al", 4.02, 7.15, -10.01], ["Al", 4.01, 9.37, -8.22], ["Al", 6.04, 8.21, -6.63], ["Al", 3.72, 6.93, -5.13], ["Al", 3.83, 9.25, -3.19], ["Al", 5.88, 8.31, -1.67], ["Al", 4.21, 6.81, 0.08], ["Al", 4.01, 9.35, 1.61], ["Al", 3.94, 11.8, -11.6], ["Al", 2.1, 10.48, -9.96], ["Al", 1.95, 12.89, -8.08], ["Al", 3.99, 11.71, -6.64], ["Al", 1.83, 10.5, -4.78], ["Al", 2.11, 12.98, -2.98], ["Al", 4.07, 11.49, -1.7], ["Al", 2.11, 10.53, -0.09], ["Al", 2.0, 12.9, 1.64], ["Al", 3.99, 11.72, 3.22], ["Al", -0.11, 14.1, -9.87], ["Al", -0.09, 16.41, -8.11], ["Al", 1.96, 15.24, -6.64], ["Al", -0.21, 14.03, -4.72], ["Al", -0.17, 16.44, -3.19], ["Al", 1.89, 15.38, -1.72], ["Al", 0.06, 14.03, -0.02], ["Al", 6.08, 5.88, -3.01], ["Al", 1.93, 15.23, 3.22], ["Al", 8.04, 7.05, -4.87], ["Al", 8.01, 9.35, -3.16], ["Al", 10.13, 8.23, -1.73], ["Al", 7.92, 6.93, -0.19], ["Al", 6.03, 12.87, -13.05], ["Al", 8.06, 11.71, -11.62], ["Al", 5.83, 10.42, -10.08], ["Al", 6.01, 12.89, -8.1], ["Al", 8.06, 11.72, -6.67], ["Al", 6.0, 10.51, -4.88], ["Al", 5.99, 12.87, -3.17], ["Al", 8.08, 11.73, -1.73], ["Al", 6.01, 10.5, 0.05], ["Al", 6.06, 12.9, 1.77], ["Al", 6.0, 15.23, -11.58], ["Al", 3.99, 14.09, -9.84], ["Al", 4.0, 16.41, -8.11], ["Al", 6.11, 15.26, -6.64], ["Al", 4.0, 14.06, -4.94], ["Al", 4.01, 16.41, -3.18], ["Al", 6.05, 15.24, -1.74], ["Al", 3.77, 13.95, -0.29], ["Al", 3.99, 16.46, 1.76], ["Al", 6.02, 15.25, 3.2], ["Al", 1.92, 17.6, -9.86], ["Al", 8.08, 9.37, -13.06], ["Al", 3.99, 18.79, -6.66], ["Al", 1.98, 17.6, -4.88], ["Al", 8.09, 9.32, -8.1], ["Al", 10.15, 8.19, -6.65], ["Cu", -2.1, 5.9, -10.67], ["Cu", -0.05, 4.76, -14.07], ["Cu", 0.04, 4.7, -9.07], ["Cu", -2.09, 5.9, -0.81], ["Cu", 0.0, 4.71, -4.14], ["Cu", -4.13, 9.4, -10.58], ["Cu", -2.11, 8.19, -9.12], ["Cu", -4.14, 9.43, -0.85], ["Cu", -2.01, 8.24, -4.21], ["Cu", -6.2, 12.94, -10.69], ["Cu", -2.05, 8.19, 0.74], ["Cu", -6.12, 12.98, -5.68], ["Cu", -4.11, 11.77, -9.14], ["Cu", -0.01, 2.44, -5.68], ["Cu", -4.08, 11.81, -4.21], ["Cu", 0.03, 2.37, -0.76], ["Cu", -4.1, 11.81, 0.72], ["Cu", 2.08, 5.93, -0.8], ["Cu", 4.14, 4.68, -4.19], ["Cu", -0.02, 9.39, -10.67], ["Cu", -0.13, 9.33, -5.69], ["Cu", 1.98, 8.18, -9.11], ["Cu", -0.01, 9.38, -0.77], ["Cu", -2.13, 12.89, -10.66], ["Cu", 2.03, 8.13, 0.68], ["Cu", -2.14, 12.88, -5.69], ["Cu", -0.02, 11.72, -9.09], ["Cu", -2.05, 12.91, -0.78], ["Cu", -2.07, 12.95, 4.2], ["Cu", -0.01, 11.69, 0.76], ["Cu", 1.98, 5.91, -10.58], ["Cu", -2.13, 15.38, -9.08], ["Cu", 6.04, 8.18, -14.02], ["Cu", 3.97, 9.36, -5.69], ["Cu", 6.06, 8.17, -9.08], ["Cu", 5.89, 8.13, -4.13], ["Cu", 1.92, 12.9, -10.65], ["Cu", 6.08, 8.18, 0.8], ["Cu", 1.94, 12.9, -5.58], ["Cu", 4.0, 11.74, -9.08], ["Cu", 3.92, 11.67, -4.13], ["Cu", -0.19, 16.48, -10.63], ["Cu", 4.04, 11.74, 0.79], ["Cu", -0.08, 16.41, -5.66], ["Cu", 1.95, 15.25, -9.08], ["Cu", 5.97, 5.85, -5.63], ["Cu", 1.91, 15.22, -4.15], ["Cu", 1.99, 15.29, 0.79], ["Cu", 8.1, 9.38, -0.72], ["Cu", 10.11, 8.27, -4.17], ["Cu", 6.01, 12.85, -10.61], ["Cu", 10.1, 8.17, 0.75], ["Cu", 6.09, 12.91, -5.66], ["Cu", 7.99, 11.63, -9.12], ["Cu", 5.99, 12.89, -0.72], ["Cu", 8.03, 11.73, -4.17], ["Cu", 3.96, 16.44, -10.62], ["Cu", 8.12, 11.69, 0.79], ["Cu", 4.04, 16.44, -5.68], ["Cu", 6.08, 15.26, -9.06], ["Cu", 3.98, 16.42, -0.73], ["Cu", 6.05, 15.21, -4.17], ["Cu", 3.96, 16.45, 4.19], ["Cu", 5.96, 15.22, 0.74], ["Cu", 8.07, 9.38, -10.6], ["Cu", 3.99, 18.78, -9.1], ["Cu", 8.12, 9.4, -5.67], ["Cu", 4.08, 18.75, -4.17]]}, "run_times": ["relaxations with the learned potential PET-MAD, and not DFT, 4 runs (188 to 200 atoms): 24 to 47 s each on 4 vCPUs (Intel Xeon).", "PBEsol relaxation, in VASP, 5 runs (188 to 200 atoms): 349 to 4,406 s each on 32 vCPUs (AMD EPYC, Intel Xeon).", "r²SCAN single point with optical matrix elements, in VASP, 6 runs (188 to 200 atoms): 1,611 to 3,001 s each on 32 vCPUs (AMD EPYC, Intel Xeon).", "PBEsol single point with optical matrix elements, in VASP, 6 runs (188 to 200 atoms): 974 to 1,929 s each on 32 vCPUs (AMD EPYC, Intel Xeon).", "LDA single point with optical matrix elements, in VASP, 6 runs (188 to 200 atoms): 863 to 1,344 s each on 32 vCPUs (AMD EPYC, Intel Xeon)."]}